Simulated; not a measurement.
{"material": "amorphous Si₆₅Mg₃₅ oxynitride with 17% N", "family": "silicate glasses and oxynitrides", "design": {"base": "Si", "second": "Mg", "second_percent": 35, "third": null, "third_percent": 0, "fourth": null, "fourth_percent": 0, "nitrogen": 17}, "nominal_atomic_percent": {"Mg": 13.88, "N": 10.26, "O": 50.07, "Si": 25.79}, "method": "One cell of this glass, which learned potentials quenched from the melt and DFT then relaxed. One cell's values scatter about the glass's. Springs kept the hot anions from pairing. So fast a quench leaves more disorder than a real glass has, and the composition may really crystallise or unmix. VASP then calculated the cells in r²SCAN+rVV10 at one k-point, without spin. A cell counts as relaxed if no force is over 0.15 eV/Å. A learned potential proposes how the ions follow a strain or a field, and directions in which it slides are pinned. That can leave one cell's modulus a fifth too high. The moduli are Voigt's averages, an upper bound. Neighbours are counted within 1.32 times the cation's usual distance to its three nearest anions, and their means are over the cations. The mean bond length averages each kind of bond's median. The formation energy is from the elements' crystals and molecules, whose runs had their own cutoff and k-meshes, with no correction. The electrons' responses are plain r²SCAN's. The spectrum is of independent electrons on a finer mesh, with the empty bands raised by HSE06's shift. Tauc's line is fitted where α is 30,000 to 200,000 per cm, and no gap is given where it ends well below the cells' lowest transitions. The index is at 633 nm, from ε∞ in a finite field, with that spectrum's dispersion.", "check_against_measurements": {"summary": "Against measurements on dense films and bulk glasses of oxides and oxynitrides, this method's mean error, and its root-mean-square error in a change, were: density 1% low and 5% (45 cases); Young's modulus 18% low and 21% (29 cases); index 1% high and 3% (34 cases); dielectric constant κ 3% low and 37% (76 cases); Tauc gap 13% low and 23% (31 cases, and 1 with no value). Over amorphous materials of all sorts, they were 1% high and 2% for 50 bond lengths, and 1% high and 13% for 53 coordination numbers. No formation energy or thermal conductivity was compared.", "properties": {"density": {"bar": "met", "least_change_taken_as_resolved": "12%"}, "Young's modulus": {"bar": "missed, with an error in a change of 21% (23% among films), against a bar of 11% and 64% for predicting no change", "least_change_taken_as_resolved": "26%"}, "refractive index": {"bar": "missed, with an error in a change of 4.1% among films, against a bar of 3.5% and 19% for predicting no change", "least_change_taken_as_resolved": "7%"}, "dielectric constant κ": {"bar": "missed, with an error in a change of 37% (45% among films), against a bar of 15% and 90% for predicting no change", "least_change_taken_as_resolved": "57%"}, "Tauc gap": {"bar": "missed, with an error in a change of 23%, against a bar of 9% and 39% for predicting no change", "least_change_taken_as_resolved": "26%"}, "mean bond length": {"bar": "missed, with an error in a change of 2.7% among films, against a bar of 2% and 22% for predicting no change", "least_change_taken_as_resolved": "4%"}, "mean coordination number": {"bar": "missed, with an error in a change of 13% (15% among films), against a bar of 10% and 69% for predicting no change", "least_change_taken_as_resolved": "17%"}}}, "atoms_in_the_cell": {"Mg": 14, "N": 10, "O": 49, "Si": 25}, "density_g_per_cm3": 2.739, "youngs_modulus_gpa": 106.319, "mean_coordination": 4.179, "mean_bond_length_angstrom": 1.8, "formation_energy_ev_per_atom": -2.631, "bulk_modulus_gpa": 67.123, "shear_modulus_gpa": 43.009, "failures": [], "structure_from_the_learned_potential": {"cubic_cell_side_angstrom": 10.634, "positions_angstrom": {"Mg": [[8.835, 9.583, 1.884], [8.134, 10.459, 7.258], [0.665, 1.408, 0.989], [9.479, 8.123, 8.2], [4.203, 3.215, 7.482], [0.263, 6.27, 3.668], [0.765, 10.584, 7.574], [7.219, 3.314, 6.999], [6.612, 9.004, 4.35], [3.948, 1.619, 0.297], [1.753, 8.405, 9.61], [4.459, 7.722, 5.948], [5.906, 9.975, 0.165], [7.936, 6.311, 2.817]], "N": [[10.104, 2.902, 0.219], [6.083, 3.365, 8.83], [8.581, 6.456, 7.08], [0.45, 5.913, 5.958], [7.803, 1.427, 10.065], [5.057, 0.651, 9.331], [3.516, 3.921, 9.343], [5.344, 5.736, 10.529], [6.248, 2.403, 3.187], [10.167, 1.082, 6.301]], "O": [[6.081, 5.06, 2.688], [9.06, 3.877, 6.188], [0.253, 3.08, 4.51], [9.042, 5.91, 4.336], [2.243, 10.294, 5.211], [2.927, 6.648, 9.901], [4.542, 1.08, 4.814], [8.403, 9.74, 5.428], [1.453, 5.428, 8.36], [10.419, 7.843, 9.946], [3.259, 1.55, 7.406], [2.427, 10.013, 8.615], [1.619, 2.504, 2.307], [2.316, 0.55, 0.496], [5.03, 3.244, 0.83], [7.845, 7.034, 10.131], [2.109, 9.701, 2.652], [8.561, 1.641, 1.966], [0.985, 8.056, 4.469], [0.408, 8.582, 7.081], [4.32, 6.088, 4.395], [9.603, 5.524, 0.246], [1.491, 4.785, 0.306], [9.57, 10.303, 8.681], [4.567, 9.128, 4.515], [6.385, 7.472, 3.056], [6.065, 6.692, 8.135], [4.364, 9.922, 6.882], [7.283, 10.306, 2.974], [10.033, 10.606, 0.627], [2.683, 7.336, 6.448], [9.201, 7.558, 1.811], [7.819, 9.562, 0.149], [5.614, 3.279, 5.88], [4.546, 10.588, 1.481], [3.967, 3.489, 3.943], [10.615, 4.631, 2.384], [10.478, 10.347, 3.854], [1.947, 4.942, 3.744], [7.603, 8.733, 7.896], [8.435, 1.506, 4.461], [6.372, 7.619, 5.764], [7.542, 3.742, 1.072], [2.947, 4.578, 6.194], [0.802, 3.354, 7.011], [7.087, 1.391, 7.482], [5.365, 8.118, 10.352], [4.027, 6.759, 1.933], [3.04, 8.59, 0.532]], "Si": [[3.329, 4.799, 4.604], [3.777, 0.236, 8.16], [5.182, 6.428, 2.998], [9.4, 0.293, 5.01], [5.156, 2.531, 4.531], [1.014, 3.612, 3.207], [5.072, 4.163, 9.953], [1.428, 4.832, 6.88], [3.049, 10.015, 1.34], [9.324, 5.586, 5.916], [1.323, 9.646, 4.027], [6.183, 3.594, 1.953], [10.331, 2.728, 5.997], [8.522, 2.5, 0.562], [6.446, 1.679, 8.96], [2.394, 5.095, 9.642], [9.311, 7.098, 0.224], [10.614, 4.386, 0.706], [6.303, 6.858, 9.733], [3.919, 10.331, 5.343], [8.865, 10.617, 10.119], [7.186, 7.385, 7.113], [1.163, 7.544, 6.112], [7.531, 1.26, 3.138], [4.1, 7.163, 0.335]]}}, "structure_relaxed_by_dft": {"cubic_cell_side_angstrom": 10.603, "positions_angstrom": {"Mg": [[8.807, 9.513, 1.894], [8.118, 10.432, 7.24], [0.653, 1.39, 1.005], [9.44, 8.096, 8.174], [4.195, 3.207, 7.45], [0.246, 6.256, 3.629], [0.75, 10.547, 7.565], [7.201, 3.322, 6.992], [6.595, 8.985, 4.337], [3.917, 1.636, 0.277], [1.746, 8.371, 9.57], [4.45, 7.715, 5.953], [5.89, 9.96, 0.178], [7.908, 6.266, 2.808]], "N": [[10.087, 2.879, 0.186], [6.08, 3.358, 8.812], [8.55, 6.431, 7.078], [0.445, 5.894, 5.944], [7.773, 1.402, 10.05], [5.033, 0.652, 9.301], [3.513, 3.912, 9.303], [5.324, 5.732, 10.509], [6.238, 2.408, 3.171], [10.132, 1.067, 6.294]], "O": [[6.064, 5.056, 2.679], [9.034, 3.86, 6.182], [0.253, 3.072, 4.512], [9.012, 5.888, 4.324], [2.239, 10.281, 5.187], [2.919, 6.634, 9.869], [4.56, 1.078, 4.813], [8.376, 9.694, 5.41], [1.426, 5.412, 8.357], [10.399, 7.829, 9.914], [3.25, 1.542, 7.367], [2.413, 9.973, 8.581], [1.619, 2.477, 2.312], [2.298, 0.555, 0.472], [5.009, 3.238, 0.827], [7.832, 6.998, 10.085], [2.088, 9.669, 2.626], [8.565, 1.679, 1.979], [0.98, 8.034, 4.448], [0.395, 8.562, 7.048], [4.313, 6.08, 4.391], [9.602, 5.494, 0.199], [1.517, 4.768, 0.339], [9.544, 10.256, 8.667], [4.544, 9.094, 4.488], [6.382, 7.467, 3.031], [6.02, 6.682, 8.105], [4.357, 9.876, 6.859], [7.273, 10.281, 2.956], [9.997, 10.555, 0.657], [2.674, 7.302, 6.434], [9.195, 7.499, 1.81], [7.793, 9.502, 0.162], [5.606, 3.3, 5.861], [4.531, 10.575, 1.485], [3.945, 3.48, 3.927], [10.563, 4.598, 2.371], [10.444, 10.323, 3.838], [1.929, 4.941, 3.726], [7.562, 8.717, 7.873], [8.394, 1.501, 4.472], [6.356, 7.587, 5.729], [7.521, 3.744, 1.046], [2.934, 4.563, 6.179], [0.802, 3.337, 7.014], [7.066, 1.39, 7.451], [5.355, 8.112, 10.324], [4.006, 6.756, 1.934], [3.032, 8.575, 0.516]], "Si": [[3.313, 4.796, 4.59], [3.766, 0.23, 8.133], [5.168, 6.43, 2.994], [9.37, 0.288, 5.0], [5.15, 2.538, 4.514], [1.005, 3.596, 3.203], [5.063, 4.158, 9.923], [1.417, 4.82, 6.872], [3.035, 9.998, 1.329], [9.293, 5.568, 5.906], [1.32, 9.622, 4.011], [6.169, 3.592, 1.939], [10.302, 2.712, 5.997], [8.506, 2.497, 0.549], [6.426, 1.67, 8.932], [2.388, 5.079, 9.62], [9.296, 7.061, 0.212], [10.598, 4.356, 0.692], [6.282, 6.846, 9.703], [3.912, 10.304, 5.323], [8.84, 10.562, 10.108], [7.157, 7.361, 7.09], [1.155, 7.515, 6.088], [7.522, 1.269, 3.126], [4.089, 7.155, 0.332]]}}, "run_times": ["melt and quench on the learned potential PET-MAD-S 1.6 (with VASP's single points, to correct its pressure), 6 runs (96 to 101 atoms): 5,746 to 6,539 s each on 4 vCPUs (AMD EPYC).", "r²SCAN+rVV10 relaxation in VASP, 6 runs (96 to 101 atoms): 214 to 347 s each on 16 vCPUs (AMD EPYC).", "r²SCAN response to a field in VASP, 4 runs (96 to 101 atoms): 395 to 880 s each on 16 vCPUs (AMD EPYC).", "r²SCAN+rVV10 force constants in VASP, 4 runs (96 to 101 atoms): 366 to 532 s each on 16 vCPUs (AMD EPYC).", "r²SCAN+rVV10 elastic constants in VASP, with no result: 824 s on 16 vCPUs (AMD EPYC).", "HSE06 levels in VASP, 4 runs (96 to 101 atoms): 97 to 117 s each on 16 vCPUs (AMD EPYC).", "r²SCAN optical spectrum in VASP, 4 runs (96 to 101 atoms): 344 to 535 s each on 16 vCPUs (AMD EPYC).", "r²SCAN+rVV10 elastic constants in VASP, 5 runs (96 to 98 atoms): 511 to 577 s each on 16 vCPUs (AMD EPYC)."]}